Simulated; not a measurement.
{"formula": "Ag2(NH3)(N5)2", "space_group": "P2_1/c", "property": "elastic stiffness", "method": {"name": "r²SCAN, from the stresses under strains of about 1% with the atoms relaxed, at 0 K", "program": "dft", "known_error": "In our tests of r²SCAN on semiconductors and insulators without moments, the bulk modulus was typically 6% from the measured one (167 crystals), and the shear modulus 4%, mostly too high (57)."}, "notes": ["The constants are the independent ones, in Voigt's notation, with x along a and y in the plane of a and b.", "The first three moduli are a polycrystal's, as Hill's means of Reuss's and Voigt's bounds, and they give the sound speeds and the Debye temperature. The hydrostatic bulk modulus is a single crystal's, in the limit of zero pressure. The minimum conductivity is Cahill's estimate of what vibrations alone would carry in the same solid fully disordered, at high temperature, and isn't the crystal's.", "An elastically stable crystal can still have unstable vibrations.", "The remaining notes are on the crystal's structure and ground state.", "The gap in r²SCAN is typically 20 to 30% too narrow, by our tests."], "caution": "Some of these results are doubtful; see the notes after them.", "values": {"bulk_modulus_GPa": 23.0, "shear_modulus_GPa": 8.0, "young_modulus_GPa": 21.5, "poisson_ratio": 0.34, "elastically_stable": true, "elastic_constants_GPa": {"C11": 50.2, "C12": 30.0, "C13": 19.5, "C22": 37.1, "C23": 15.8, "C33": 20.5, "C44": 6.9, "C55": 6.6, "C66": 17.1, "C15": 2.0, "C25": 2.0, "C35": -1.2, "C46": -0.4}, "density_g_per_cm3": 3.21, "hydrostatic_bulk_modulus_GPa": 19.5, "bulk_modulus_bounds_GPa": [19.5, 26.5], "shear_modulus_bounds_GPa": [7.0, 9.0], "universal_anisotropy_index": 1.7, "bulk_over_shear_modulus": 2.88, "young_moduli_along_x_y_z_GPa": [22.3, 17.5, 11.3], "linear_compressibilities_along_x_y_z_per_TPa": [-4.3, 11.1, 44.7], "longitudinal_sound_speed_km_per_s": 3.24, "transverse_sound_speed_km_per_s": 1.58, "mean_sound_speed_km_per_s": 1.77, "debye_temperature_K": 230, "minimum_lattice_thermal_conductivity_W_per_m_K": 0.68}, "structure": {"cell": {"a": 9.047, "b": 9.049, "c": 9.928, "beta": 108.55}, "sites": [["Ag", "2a", 0, 0, 0], ["Ag", "2d", 0.5, 0, 0.5], ["Ag", "4e", 0.2405, 0.1752, 0.7447], ["N", "4e", 0.003, 0.6002, 0.1849], ["N", "4e", 0.0128, 0.0408, 0.6546], ["N", "4e", 0.1287, 0.5927, 0.9069], ["N", "4e", 0.1453, 0.1358, 0.3585], ["N", "4e", 0.1881, 0.6382, 0.6078], ["N", "4e", 0.2263, 0.0164, 0.4153], ["N", "4e", 0.3934, 0.6403, 0.4084], ["N", "4e", 0.3996, 0.5378, 0.3162], ["N", "4e", 0.4203, 0.1927, 0.1715], ["N", "4e", 0.4856, 0.0699, 0.2337], ["N", "4e", 0.495, 0.236, 0.0836], ["H", "4e", 0.1512, 0.7257, 0.6533], ["H", "4e", 0.2354, 0.6775, 0.5345], ["H", "4e", 0.2739, 0.5849, 0.6837]], "relaxed_in": "r²SCAN", "starting_structure": "a measured one from the Crystallography Open Database"}, "ground_state": {"method": "r²SCAN", "program": "dft", "energy_above_hull_meV_per_atom": 390, "magnetic_order": "none"}, "notes_on_the_results": {"notes": ["The crystal is so anisotropic that its polycrystal's bulk modulus, and what follows from that, is only a rough guide."]}, "run_times": {"this_property": ["r²SCAN relaxation in a fixed cell for the elastic constants, 9 runs (64 atoms, 24 k-points): from 23 s (1 step) to 1.7 min (8 steps) on 16 vCPUs, summing to 10 min."]}}